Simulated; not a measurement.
{"formula": "Pt2Si", "space_group": "P-62m", "property": "core-level shift in X-ray photoemission", "of": {"line": "Pt 4f", "reference": "platinum, in space group 225"}, "method": {"name": "r²SCAN without spin–orbit coupling, with a core electron lifted to the Fermi level on one atom in a supercell of 81 atoms, and the valence electrons relaxed (ΔSCF). Our own script subtracts the reference crystal's result", "program": "VASP 6.6.1", "known_error": "In our tests on 43 lines of metals it missed the measured shifts by 0.3 eV on average, and Pd's and Pt's in intermetallics were about 0.6 too high."}, "notes": ["The sites of Pt are numbered as the structure lists them, and a value without a site is the mean over its atoms.", "A positive shift is a higher binding energy than the reference's. The initial-state part is from the level's depth in the ground state, and the screening part is positive where the hole is screened less well than in the reference. Satellites, vibrations and surfaces are left out.", "The level's depth is from the crystal's own cell, and the screening part from two runs of the supercell with the same settings, with the hole and without. There the hole's atom is a species of its own, and the others may have softer PAW files.", "The reference was calculated at its measured structure.", "The remaining notes are on the crystal's structure and ground state.", "A real form can lie above another if it is made at high pressure or temperature. DFT can also misrank two forms, as r²SCAN puts rutile above anatase, and hcp Co above bcc."], "structure": {"cell": {"a": 6.473, "c": 3.612}, "sites": [["Pt", "3f", 0.3814, 0, 0], ["Pt", "3g", 0.7238, 0, 0.5], ["Si", "1a", 0, 0, 0], ["Si", "2d", "1/3", "2/3", 0.5]], "relaxed_in": "r²SCAN", "starting_structure": "a calculated one from the Materials Project"}, "values": {"binding_energy_from_the_fermi_level_eV": 72.04, "binding_energy_shift_eV": 0.97, "initial_state_part_eV": 0.25, "screening_part_eV": 0.72, "binding_energy_from_the_fermi_level_by_site_eV": {"Pt1": 71.71, "Pt2": 72.37}, "binding_energy_shift_by_site_eV": {"Pt1": 0.64, "Pt2": 1.3}, "initial_state_part_by_site_eV": {"Pt1": -0.04, "Pt2": 0.54}, "screening_part_by_site_eV": {"Pt1": 0.68, "Pt2": 0.76}, "counted_from": "the Fermi level", "reference_counted_from": "the Fermi level"}, "ground_state": {"method": "r²SCAN", "program": "our DFT code", "energy_above_hull_meV_per_atom": 122, "magnetic_order": "none"}, "notes_on_the_results": {"notes": ["The remaining notes are on the crystal's structure and ground state.", "The crystal lies 122 meV per atom above another structure of this formula, a measured one (COD 1539010) in space group I4/mmm."]}, "run_times": {"this_property": ["VASP, r²SCAN ground state with its core levels, 2 runs: 17 s (1 atom, 24×24×24 k-mesh) and 77 s (9 atoms, 896 k-points) on 16 vCPUs (AMD EPYC).", "VASP, r²SCAN ΔSCF core-level binding energy from a ground state and a core-hole run, 3 runs: from 4.8 min (27 atoms, 4×4×4 k-mesh) to 18 min (81 atoms, 3×3×3 k-mesh) on 16 vCPUs (AMD EPYC), summing to 40 min.", "Together these used 11 vCPU-hours.", "Its runs, timed or not, include those on its reference."]}}